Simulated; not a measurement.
{"formula": "Mn", "space_group": "I-43m", "property": "a calculation that gave no result", "of": {"calculation": "small strains"}, "method": {"name": "small strains, for the crystal as relaxed in r²SCAN", "program": "The DFT code for the ground state"}, "notes": ["The remaining notes are on the crystal's structure and ground state.", "A real form can lie above another if it is made at high pressure or temperature. DFT can also misrank two forms, as r²SCAN puts rutile above anatase, and hcp Co above bcc.", "r²SCAN can give a metal moments that are too large, or that the real one lacks, and can choose the wrong order.", "r²SCAN's large moments on Mn made several metals' volumes over 5% too large in our tests."], "caution": "The crystal's structure or ground state is in some doubt; see the notes after the results.", "structure": {"cell": {"a": 9.396}, "sites": [["Mn", "2a", 0, 0, 0], ["Mn", "8c", 0.1697, 0.1697, 0.1697], ["Mn", "24g", 0.0966, 0.0966, 0.7103], ["Mn", "24g", 0.1417, 0.1417, 0.4574]], "relaxed_in": "r²SCAN", "starting_structure": "a measured one from the Crystallography Open Database"}, "ground_state": {"method": "r²SCAN", "program": "dft", "energy_above_hull_meV_per_atom": 119, "magnetic_order": "ferrimagnetic"}, "notes_on_the_results": {"notes": ["A strained cell's electrons did not reach self-consistency.", "The remaining notes are on the crystal's structure and ground state.", "Its volume ends 17% larger than in the measured structure from which it began, which is beyond the usual error.", "Another structure of this formula, in space group Im-3m, lies 119 meV per atom below the crystal."]}, "run_times": {"this_calculation": ["r²SCAN relaxation in a fixed cell for the elastic constants (29 atoms, 7×7×7 k-mesh, spin-polarised, 5 steps): 18 min on 16 vCPUs (AMD EPYC).", "r²SCAN relaxation in a fixed cell for the elastic constants, with its SCF unconverged, 4 runs (29 atoms, 7×7×7 k-mesh, spin-polarised, 1 step): 29 to 54 min each on 16 vCPUs (AMD EPYC), summing to 3.0 h.", "Together these used 54 vCPU-hours."]}}